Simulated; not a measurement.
{"material": "amorphous Hf₀.₇Dy₀.₃O₁.₈₅ on 4H-SiC", "family": "amorphous insulators on GaN and silicon carbide", "design": {"channel": "4H-SiC", "host": "Hf", "guest": "Dy", "share": 0.3, "nitrogen": 0}, "what": "one periodic stack of amorphous Hf₀.₇Dy₀.₃O₁.₈₅ and 4H-SiC(0001), with two interfaces", "formula": "Dy10Hf23C120H24O73Si120", "method": "Quenched from the melt with the learned potential PET-MAD, and partly relaxed in r²SCAN (our DFT code) with the channel's inner planes held. The barriers use this stack's line-up, HSE06 edges for the channel, and dielectric-dependent PBE0 edges for the vibrating glass. The channel is two mirrored halves, whose backs are capped with hydrogen and face each other across a gap.", "check_against_measurements": {"summary": "Barriers for holes were compared with 18 photoemission values from three groups, mostly of simple oxides on GaN. A change of insulator within one group's values was 0.63 eV off, against 1.03 eV for predicting no change, but among the metal oxides alone it was hardly better than predicting no change. Barriers for electrons failed the same check (1.6 eV off, no better than no change), and oxynitrides, the interface's own dipole and the other properties are unchecked.", "properties": {"barrier for holes": {"bar": "missed, with an error in a change of 0.63 eV, where 0.5 was allowed and predicting no change gives 1.03", "least_change_taken_as_resolved": "0.65 eV"}}, "failed": {"barrier for electrons": "an error in a change of 1.63 eV, against a bar of 0.50 and 1.60 for predicting no change"}}, "known_limit": "Against 12 measured cases on GaN and SiC, ten of this method's conduction edges were within about 0.8 eV, as often high as low. MgO's was about 3 eV too low, and that of an oxide of Al and Ti 1.5 eV too high. So a change in the barrier for electrons between insulators was no better than predicting none. Where our DFT code holds a lanthanide's 4f shell in the core, it uses pslibrary's PAW files with an added f projector. That projector was set by agreement with VASP, so a repeat in VASP isn't wholly independent.", "caveats": ["The learned potential treated Dy as Y. DFT has Dy with its 4f shell in the core, so the edges leave out any 4f levels.", "By our own rule, a cell is partly crystallised if its cations' strongest Bragg peak is over half a perfect crystal's. Glassy ones have 0.15 to 0.4 of it, and some lie between.", "The hybrid's gaps of these glasses can miss those of real films by about 2 eV either way. Silica's is 9.9 eV against a measured 8.9 (Afanas'ev and Stesmans, 2000), and MgO's barriers on GaN are 2.3 eV for holes and 0.1 for electrons, against a measured 1.2 and 2.8 (Supardan and colleagues, 2019)."], "against_photoemission": "This very pair wasn't compared. In the check's HfO₂ on 4H-SiC, the insulator's conduction edge over the channel's valence edge is 0.23 eV above one group's measured value, and the barrier for holes is 0.57 eV above one group's measured value. This design may miss by another amount.", "quench_ps": 13.8, "partly_crystallised": false, "strongest_bragg_peak_of_the_cations": 0.345, "barriers_ev": {"electrons": 0.65, "holes": 2.312}, "r2scan_gap_at_one_k_point_ev": 2.833, "largest_force_left_ev_angstrom": 0.047, "structure_from_learned_potential": {"lattice_angstrom": [[9.228, 5.328, 0.0], [-9.228, 5.328, 0.0], [0.0, 0.0, 43.984]], "sites_fractional": [["Si", 0.9962, 0.5011, 0.6236], ["Si", 0.1628, 0.8329, 0.6244], ["Si", 0.9972, 0.0068, 0.6235], ["Si", 0.159, 0.337, 0.6217], ["Si", 0.3373, 0.6763, 0.6232], ["Si", 0.3271, 0.1748, 0.6225], ["Si", 0.4972, 0.5052, 0.6236], ["Si", 0.6676, 0.8394, 0.622], ["Si", 0.4972, 0.006, 0.6234], ["Si", 0.6596, 0.335, 0.6252], ["Si", 0.8335, 0.6723, 0.6238], ["Si", 0.8309, 0.1702, 0.622], ["C", 0.1663, 0.6692, 0.6092], ["C", 0.3295, 0.0045, 0.6103], ["C", 0.1621, 0.1712, 0.6082], ["C", 0.3311, 0.5049, 0.6095], ["C", 0.5007, 0.8412, 0.6085], ["C", 0.4972, 0.3381, 0.609], ["C", 0.6653, 0.6699, 0.6093], ["C", 0.8324, 0.0038, 0.6079], ["C", 0.6628, 0.1711, 0.6096], ["C", 0.8284, 0.5017, 0.6102], ["C", 0.9994, 0.8387, 0.6096], ["C", 0.9956, 0.3367, 0.6076], ["Si", 0.1666, 0.667, 0.5662], ["Si", 0.3325, 0.0005, 0.5664], ["Si", 0.1657, 0.1671, 0.5655], ["Si", 0.333, 0.5009, 0.566], ["Si", 0.5, 0.835, 0.5657], ["Si", 0.5, 0.3344, 0.566], ["Si", 0.6665, 0.6669, 0.5661], ["Si", 0.8334, 0.0005, 0.5655], ["Si", 0.6658, 0.1676, 0.5661], ["Si", 0.8321, 0.4999, 0.5666], ["Si", 0.9999, 0.8342, 0.5663], ["Si", 0.9993, 0.334, 0.5654], ["C", 0.1667, 0.5, 0.5516], ["C", 0.3333, 0.8333, 0.5516], ["C", 0.1667, 1.0, 0.5516], ["C", 0.3333, 0.3333, 0.5516], ["C", 0.5, 0.6667, 0.5516], ["C", 0.5, 0.1667, 0.5516], ["C", 0.6667, 0.5, 0.5516], ["C", 0.8333, 0.8333, 0.5516], ["C", 0.6667, 1.0, 0.5516], ["C", 0.8333, 0.3333, 0.5516], ["C", 0.0, 0.6667, 0.5516], ["C", 0.0, 0.1667, 0.5516], ["Si", 0.1667, 0.5, 0.5086], ["Si", 0.3333, 0.8333, 0.5086], ["Si", 0.1667, 1.0, 0.5086], ["Si", 0.3333, 0.3333, 0.5086], ["Si", 0.5, 0.6667, 0.5086], ["Si", 0.5, 0.1667, 0.5086], ["Si", 0.6667, 0.5, 0.5086], ["Si", 0.8333, 0.8333, 0.5086], ["Si", 0.6667, 1.0, 0.5086], ["Si", 0.8333, 0.3333, 0.5086], ["Si", 0.0, 0.6667, 0.5086], ["Si", 0.0, 0.1667, 0.5086], ["C", 0.1667, 0.6667, 0.4942], ["C", 0.3333, 0.0, 0.4942], ["C", 0.1667, 0.1667, 0.4942], ["C", 0.3333, 0.5, 0.4942], ["C", 0.5, 0.8333, 0.4942], ["C", 0.5, 0.3333, 0.4942], ["C", 0.6667, 0.6667, 0.4942], ["C", 0.8333, 0.0, 0.4942], ["C", 0.6667, 0.1667, 0.4942], ["C", 0.8333, 0.5, 0.4942], ["C", 0.0, 0.8333, 0.4942], ["C", 0.0, 0.3333, 0.4942], ["Si", 0.1667, 0.6667, 0.4513], ["Si", 0.3333, 0.0, 0.4513], ["Si", 0.1667, 0.1667, 0.4513], ["Si", 0.3333, 0.5, 0.4513], ["Si", 0.5, 0.8333, 0.4513], ["Si", 0.5, 0.3333, 0.4513], ["Si", 0.6667, 0.6667, 0.4513], ["Si", 0.8333, 0.0, 0.4513], ["Si", 0.6667, 0.1667, 0.4513], ["Si", 0.8333, 0.5, 0.4513], ["Si", 0.0, 0.8333, 0.4513], ["Si", 0.0, 0.3333, 0.4513], ["C", 1.0, 0.5, 0.4371], ["C", 0.1667, 0.8333, 0.4371], ["C", 0.0, 0.0, 0.4371], ["C", 0.1667, 0.3333, 0.4371], ["C", 0.3333, 0.6667, 0.4371], ["C", 0.3333, 0.1667, 0.4371], ["C", 0.5, 0.5, 0.4371], ["C", 0.6667, 0.8333, 0.4371], ["C", 0.5, 1.0, 0.4371], ["C", 0.6667, 0.3333, 0.4371], ["C", 0.8333, 0.6667, 0.4371], ["C", 0.8333, 0.1667, 0.4371], ["Si", 1.0, 0.5, 0.3941], ["Si", 0.1667, 0.8333, 0.3941], ["Si", 0.0, 0.0, 0.3941], ["Si", 0.1667, 0.3333, 0.3941], ["Si", 0.3333, 0.6667, 0.3941], ["Si", 0.3333, 0.1667, 0.3941], ["Si", 0.5, 0.5, 0.3941], ["Si", 0.6667, 0.8333, 0.3941], ["Si", 0.5, 1.0, 0.3941], ["Si", 0.6667, 0.3333, 0.3941], ["Si", 0.8333, 0.6667, 0.3941], ["Si", 0.8333, 0.1667, 0.3941], ["C", 0.1667, 0.6667, 0.3797], ["C", 0.3333, 0.0, 0.3797], ["C", 0.1667, 0.1667, 0.3797], ["C", 0.3333, 0.5, 0.3797], ["C", 0.5, 0.8333, 0.3797], ["C", 0.5, 0.3333, 0.3797], ["C", 0.6667, 0.6667, 0.3797], ["C", 0.8333, 0.0, 0.3797], ["C", 0.6667, 0.1667, 0.3797], ["C", 0.8333, 0.5, 0.3797], ["C", 0.0, 0.8333, 0.3797], ["C", 0.0, 0.3333, 0.3797], ["H", 0.1667, 0.6667, 0.3554], ["H", 0.3333, 0.0, 0.3554], ["H", 0.1667, 0.1667, 0.3554], ["H", 0.3333, 0.5, 0.3554], ["H", 0.5, 0.8333, 0.3554], ["H", 0.5, 0.3333, 0.3554], ["H", 0.6667, 0.6667, 0.3554], ["H", 0.8333, 0.0, 0.3554], ["H", 0.6667, 0.1667, 0.3554], ["H", 0.8333, 0.5, 0.3554], ["H", 0.0, 0.8333, 0.3554], ["H", 0.0, 0.3333, 0.3554], ["Si", 0.0019, 0.4989, 0.0004], ["Si", 0.1701, 0.8342, 0.9991], ["Si", 0.9997, 0.9974, 0.9977], ["Si", 0.1657, 0.3311, 0.9982], ["Si", 0.3355, 0.668, 0.9997], ["Si", 0.3393, 0.1682, 0.9984], ["Si", 0.4982, 0.4991, 0.9997], ["Si", 0.6667, 0.8278, 0.0004], ["Si", 0.5036, 0.0016, 0.0006], ["Si", 0.6732, 0.3343, 0.0017], ["Si", 0.8371, 0.6658, 0.9995], ["Si", 0.8334, 0.1626, 0.9998], ["C", 0.1688, 0.6678, 0.0138], ["C", 0.3349, 0.0, 0.0139], ["C", 0.1681, 0.1644, 0.0121], ["C", 0.3324, 0.4994, 0.0137], ["C", 0.5025, 0.8332, 0.0142], ["C", 0.5029, 0.3344, 0.0139], ["C", 0.6682, 0.6631, 0.0141], ["C", 0.8345, 0.9962, 0.0139], ["C", 0.6691, 0.1658, 0.015], ["C", 0.8371, 0.5019, 0.015], ["C", 0.003, 0.8334, 0.013], ["C", 0.9999, 0.3306, 0.0139], ["Si", 0.1671, 0.6672, 0.057], ["Si", 0.3332, 0.0, 0.057], ["Si", 0.1667, 0.166, 0.0561], ["Si", 0.3329, 0.4998, 0.0568], ["Si", 0.5005, 0.8333, 0.0572], ["Si", 0.5001, 0.3336, 0.057], ["Si", 0.6669, 0.6658, 0.0571], ["Si", 0.8339, 0.9994, 0.0569], ["Si", 0.6672, 0.1663, 0.0575], ["Si", 0.834, 0.5006, 0.0575], ["Si", 0.0007, 0.8337, 0.0567], ["Si", 0.0, 0.3327, 0.0569], ["C", 0.1667, 0.5, 0.0714], ["C", 0.3333, 0.8333, 0.0714], ["C", 0.1667, 1.0, 0.0714], ["C", 0.3333, 0.3333, 0.0714], ["C", 0.5, 0.6667, 0.0714], ["C", 0.5, 0.1667, 0.0714], ["C", 0.6667, 0.5, 0.0714], ["C", 0.8333, 0.8333, 0.0714], ["C", 0.6667, 1.0, 0.0714], ["C", 0.8333, 0.3333, 0.0714], ["C", 0.0, 0.6667, 0.0714], ["C", 0.0, 0.1667, 0.0714], ["Si", 0.1667, 0.5, 0.1145], ["Si", 0.3333, 0.8333, 0.1145], ["Si", 0.1667, 1.0, 0.1145], ["Si", 0.3333, 0.3333, 0.1145], ["Si", 0.5, 0.6667, 0.1145], ["Si", 0.5, 0.1667, 0.1145], ["Si", 0.6667, 0.5, 0.1145], ["Si", 0.8333, 0.8333, 0.1145], ["Si", 0.6667, 1.0, 0.1145], ["Si", 0.8333, 0.3333, 0.1145], ["Si", 0.0, 0.6667, 0.1145], ["Si", 0.0, 0.1667, 0.1145], ["C", 0.1667, 0.6667, 0.1288], ["C", 0.3333, 0.0, 0.1288], ["C", 0.1667, 0.1667, 0.1288], ["C", 0.3333, 0.5, 0.1288], ["C", 0.5, 0.8333, 0.1288], ["C", 0.5, 0.3333, 0.1288], ["C", 0.6667, 0.6667, 0.1288], ["C", 0.8333, 0.0, 0.1288], ["C", 0.6667, 0.1667, 0.1288], ["C", 0.8333, 0.5, 0.1288], ["C", 0.0, 0.8333, 0.1288], ["C", 0.0, 0.3333, 0.1288], ["Si", 0.1667, 0.6667, 0.1717], ["Si", 0.3333, 0.0, 0.1717], ["Si", 0.1667, 0.1667, 0.1717], ["Si", 0.3333, 0.5, 0.1717], ["Si", 0.5, 0.8333, 0.1717], ["Si", 0.5, 0.3333, 0.1717], ["Si", 0.6667, 0.6667, 0.1717], ["Si", 0.8333, 0.0, 0.1717], ["Si", 0.6667, 0.1667, 0.1717], ["Si", 0.8333, 0.5, 0.1717], ["Si", 0.0, 0.8333, 0.1717], ["Si", 0.0, 0.3333, 0.1717], ["C", 1.0, 0.5, 0.1859], ["C", 0.1667, 0.8333, 0.1859], ["C", 0.0, 0.0, 0.1859], ["C", 0.1667, 0.3333, 0.1859], ["C", 0.3333, 0.6667, 0.1859], ["C", 0.3333, 0.1667, 0.1859], ["C", 0.5, 0.5, 0.1859], ["C", 0.6667, 0.8333, 0.1859], ["C", 0.5, 1.0, 0.1859], ["C", 0.6667, 0.3333, 0.1859], ["C", 0.8333, 0.6667, 0.1859], ["C", 0.8333, 0.1667, 0.1859], ["Si", 1.0, 0.5, 0.229], ["Si", 0.1667, 0.8333, 0.229], ["Si", 0.0, 0.0, 0.229], ["Si", 0.1667, 0.3333, 0.229], ["Si", 0.3333, 0.6667, 0.229], ["Si", 0.3333, 0.1667, 0.229], ["Si", 0.5, 0.5, 0.229], ["Si", 0.6667, 0.8333, 0.229], ["Si", 0.5, 1.0, 0.229], ["Si", 0.6667, 0.3333, 0.229], ["Si", 0.8333, 0.6667, 0.229], ["Si", 0.8333, 0.1667, 0.229], ["C", 0.1667, 0.6667, 0.2433], ["C", 0.3333, 0.0, 0.2433], ["C", 0.1667, 0.1667, 0.2433], ["C", 0.3333, 0.5, 0.2433], ["C", 0.5, 0.8333, 0.2433], ["C", 0.5, 0.3333, 0.2433], ["C", 0.6667, 0.6667, 0.2433], ["C", 0.8333, 0.0, 0.2433], ["C", 0.6667, 0.1667, 0.2433], ["C", 0.8333, 0.5, 0.2433], ["C", 0.0, 0.8333, 0.2433], ["C", 0.0, 0.3333, 0.2433], ["H", 0.1667, 0.6667, 0.2676], ["H", 0.3333, 0.0, 0.2676], ["H", 0.1667, 0.1667, 0.2676], ["H", 0.3333, 0.5, 0.2676], ["H", 0.5, 0.8333, 0.2676], ["H", 0.5, 0.3333, 0.2676], ["H", 0.6667, 0.6667, 0.2676], ["H", 0.8333, 0.0, 0.2676], ["H", 0.6667, 0.1667, 0.2676], ["H", 0.8333, 0.5, 0.2676], ["H", 0.0, 0.8333, 0.2676], ["H", 0.0, 0.3333, 0.2676], ["O", 0.9834, 0.9798, 0.9597], ["O", 0.485, 0.5222, 0.7684], ["Hf", 0.1139, 0.6333, 0.8807], ["O", 0.0796, 0.7134, 0.7242], ["O", 0.3744, 0.9037, 0.7854], ["O", 0.1979, 0.8456, 0.9001], ["Hf", 0.7916, 0.4119, 0.8219], ["O", 0.8228, 0.8205, 0.914], ["Hf", 0.6583, 0.6268, 0.9325], ["O", 0.8205, 0.6991, 0.7264], ["O", 0.3608, 0.7013, 0.6607], ["O", 0.3017, 0.1023, 0.7738], ["O", 0.9015, 0.4182, 0.7751], ["Hf", 0.5458, 0.8707, 0.6891], ["O", 0.0364, 0.4528, 0.904], ["O", 0.0775, 0.8041, 0.7759], ["O", 0.0072, 0.072, 0.8415], ["O", 0.1762, 0.8399, 0.9601], ["O", 0.9257, 0.302, 0.7207], ["O", 0.1661, 0.3337, 0.9616], ["O", 0.3382, 0.6816, 0.9622], ["O", 0.9863, 0.57, 0.8399], ["O", 0.6906, 0.3339, 0.9648], ["Hf", 0.4085, 0.665, 0.7508], ["Dy", 0.8292, 0.0785, 0.8159], ["O", 0.794, 0.2397, 0.8414], ["O", 0.3714, 0.8124, 0.7231], ["O", 0.6669, 0.456, 0.9191], ["O", 0.4512, 0.0414, 0.9077], ["O", 0.7533, 0.0863, 0.7698], ["Hf", 0.0198, 0.843, 0.9278], ["O", 0.4159, 0.2494, 0.8959], ["O", 0.5717, 0.7913, 0.7788], ["Dy", 0.4891, 0.7408, 0.869], ["O", 0.5237, 0.5948, 0.8364], ["O", 0.5009, 0.0045, 0.9634], ["O", 0.7247, 0.4241, 0.7339], ["O", 0.9956, 0.0179, 0.661], ["O", 0.252, 0.0099, 0.7101], ["Dy", 0.492, 0.3212, 0.7585], ["O", 0.9982, 0.4982, 0.6601], ["O", 0.5998, 0.9156, 0.9095], ["O", 0.7659, 0.5719, 0.7918], ["O", 0.9976, 0.4998, 0.9637], ["Hf", 0.7513, 0.9164, 0.7476], ["Hf", 0.64, 0.6634, 0.7989], ["Hf", 0.3072, 0.0443, 0.8756], ["Hf", 0.8644, 0.448, 0.9289], ["O", 0.4539, 0.3363, 0.7099], ["Hf", 0.0661, 0.1661, 0.8802], ["O", 0.1203, 0.0308, 0.8991], ["O", 0.6496, 0.4231, 0.8481], ["O", 0.4901, 0.505, 0.6613], ["Dy", 0.0068, 0.8591, 0.6936], ["O", 0.9202, 0.9815, 0.7203], ["O", 0.281, 0.6962, 0.8492], ["O", 0.843, 0.669, 0.9615], ["O", 0.1467, 0.3311, 0.6592], ["Dy", 0.1817, 0.7121, 0.8096], ["O", 0.8236, 0.1406, 0.9629], ["O", 0.7202, 0.2526, 0.9096], ["O", 0.6661, 0.8459, 0.659], ["O", 0.2427, 0.3601, 0.8804], ["O", 0.6647, 0.811, 0.9627], ["Hf", 0.3572, 0.8519, 0.9338], ["O", 0.2157, 0.9371, 0.8332], ["Hf", 0.6654, 0.0947, 0.8784], ["O", 0.8321, 0.8719, 0.7889], ["O", 0.0444, 0.1846, 0.786], ["Hf", 0.4226, 0.0816, 0.8106], ["Dy", 0.0909, 0.3556, 0.7566], ["O", 0.6329, 0.3241, 0.663], ["Hf", 0.7415, 0.2382, 0.7446], ["O", 0.4937, 0.508, 0.962], ["Dy", 0.086, 0.0108, 0.8003], ["Hf", 0.4443, 0.1484, 0.6893], ["Hf", 0.8989, 0.6108, 0.7544], ["Dy", 0.6753, 0.5264, 0.6928], ["O", 0.6636, 0.9399, 0.8486], ["O", 0.8351, 0.169, 0.6584], ["O", 0.9504, 0.6441, 0.9073], ["Hf", 0.4629, 0.4014, 0.8633], ["O", 0.712, 0.0394, 0.7122], ["O", 0.1544, 0.8177, 0.6615], ["O", 0.3218, 0.1926, 0.6599], ["O", 0.493, 0.0113, 0.6625], ["O", 0.2867, 0.5222, 0.7159], ["Dy", 0.2776, 0.4835, 0.9269], ["Hf", 0.2626, 0.9044, 0.7468], ["O", 0.5889, 0.7552, 0.7201], ["O", 0.8752, 0.1176, 0.8968], ["Hf", 0.7885, 0.9832, 0.934], ["O", 0.139, 0.241, 0.7162], ["O", 0.8374, 0.6807, 0.6613], ["Hf", 0.9416, 0.1481, 0.693], ["O", 0.354, 0.2152, 0.8373], ["O", 0.3666, 0.1788, 0.9616], ["O", 0.5059, 0.5755, 0.8992], ["O", 0.3114, 0.6857, 0.9051], ["Dy", 0.167, 0.6334, 0.6893], ["O", 0.6071, 0.2498, 0.791], ["Hf", 0.301, 0.3722, 0.69], ["O", 0.4909, 0.064, 0.852], ["O", 0.2271, 0.5828, 0.7752], ["O", 0.5288, 0.1427, 0.7302], ["Hf", 0.53, 0.2337, 0.9319]]}, "structure_after_r2scan": {"lattice_angstrom": [[9.228, 5.328, 0.0], [-9.228, 5.328, 0.0], [0.0, 0.0, 43.984]], "sites_fractional": [["Si", 0.9956, 0.4983, 0.6237], ["Si", 0.163, 0.8297, 0.6246], ["Si", 0.9975, 0.0037, 0.6235], ["Si", 0.1594, 0.3347, 0.6217], ["Si", 0.3375, 0.6735, 0.6232], ["Si", 0.3273, 0.1718, 0.6226], ["Si", 0.4972, 0.5024, 0.6238], ["Si", 0.668, 0.8371, 0.6221], ["Si", 0.498, 0.0033, 0.6235], ["Si", 0.66, 0.3324, 0.6251], ["Si", 0.8331, 0.6695, 0.6238], ["Si", 0.8315, 0.1678, 0.6223], ["C", 0.1664, 0.6666, 0.6094], ["C", 0.3298, 0.002, 0.6105], ["C", 0.1625, 0.169, 0.6083], ["C", 0.3313, 0.5026, 0.6096], ["C", 0.5009, 0.8388, 0.6086], ["C", 0.4972, 0.3357, 0.6091], ["C", 0.6651, 0.6677, 0.6094], ["C", 0.8327, 0.0017, 0.608], ["C", 0.6636, 0.1688, 0.6097], ["C", 0.8285, 0.4997, 0.6102], ["C", 0.9995, 0.836, 0.6098], ["C", 0.9958, 0.3345, 0.6078], ["Si", 0.1666, 0.6664, 0.5663], ["Si", 0.3326, 0.0001, 0.5664], ["Si", 0.1656, 0.1667, 0.5656], ["Si", 0.3329, 0.5004, 0.5661], ["Si", 0.5001, 0.8346, 0.5657], ["Si", 0.4999, 0.334, 0.5661], ["Si", 0.6665, 0.6664, 0.5661], ["Si", 0.8335, 0.0001, 0.5656], ["Si", 0.666, 0.1672, 0.5662], ["Si", 0.832, 0.4994, 0.5666], ["Si", 0.9999, 0.8337, 0.5664], ["Si", 0.9993, 0.3336, 0.5655], ["C", 0.1667, 0.5, 0.5516], ["C", 0.3333, 0.8333, 0.5516], ["C", 0.1667, 1.0, 0.5516], ["C", 0.3333, 0.3333, 0.5516], ["C", 0.5, 0.6667, 0.5516], ["C", 0.5, 0.1667, 0.5516], ["C", 0.6667, 0.5, 0.5516], ["C", 0.8333, 0.8333, 0.5516], ["C", 0.6667, 1.0, 0.5516], ["C", 0.8333, 0.3333, 0.5516], ["C", 0.0, 0.6667, 0.5516], ["C", 0.0, 0.1667, 0.5516], ["Si", 0.1667, 0.5, 0.5086], ["Si", 0.3333, 0.8333, 0.5086], ["Si", 0.1667, 1.0, 0.5086], ["Si", 0.3333, 0.3333, 0.5086], ["Si", 0.5, 0.6667, 0.5086], ["Si", 0.5, 0.1667, 0.5086], ["Si", 0.6667, 0.5, 0.5086], ["Si", 0.8333, 0.8333, 0.5086], ["Si", 0.6667, 1.0, 0.5086], ["Si", 0.8333, 0.3333, 0.5086], ["Si", 0.0, 0.6667, 0.5086], ["Si", 0.0, 0.1667, 0.5086], ["C", 0.1667, 0.6667, 0.4942], ["C", 0.3333, 0.0, 0.4942], ["C", 0.1667, 0.1667, 0.4942], ["C", 0.3333, 0.5, 0.4942], ["C", 0.5, 0.8333, 0.4942], ["C", 0.5, 0.3333, 0.4942], ["C", 0.6667, 0.6667, 0.4942], ["C", 0.8333, 0.0, 0.4942], ["C", 0.6667, 0.1667, 0.4942], ["C", 0.8333, 0.5, 0.4942], ["C", 0.0, 0.8333, 0.4942], ["C", 0.0, 0.3333, 0.4942], ["Si", 0.1667, 0.6667, 0.4513], ["Si", 0.3333, 0.0, 0.4513], ["Si", 0.1667, 0.1667, 0.4513], ["Si", 0.3333, 0.5, 0.4513], ["Si", 0.5, 0.8333, 0.4513], ["Si", 0.5, 0.3333, 0.4513], ["Si", 0.6667, 0.6667, 0.4513], ["Si", 0.8333, 0.0, 0.4513], ["Si", 0.6667, 0.1667, 0.4513], ["Si", 0.8333, 0.5, 0.4513], ["Si", 0.0, 0.8333, 0.4513], ["Si", 0.0, 0.3333, 0.4513], ["C", 1.0, 0.5, 0.4371], ["C", 0.1667, 0.8333, 0.4371], ["C", 0.0, 0.0, 0.4371], ["C", 0.1667, 0.3333, 0.4371], ["C", 0.3333, 0.6667, 0.4371], ["C", 0.3333, 0.1667, 0.4371], ["C", 0.5, 0.5, 0.4371], ["C", 0.6667, 0.8333, 0.4371], ["C", 0.5, 1.0, 0.4371], ["C", 0.6667, 0.3333, 0.4371], ["C", 0.8333, 0.6667, 0.4371], ["C", 0.8333, 0.1667, 0.4371], ["Si", 1.0, 0.5, 0.3941], ["Si", 0.1667, 0.8333, 0.3941], ["Si", 0.0, 0.0, 0.3941], ["Si", 0.1667, 0.3333, 0.3941], ["Si", 0.3333, 0.6667, 0.3941], ["Si", 0.3333, 0.1667, 0.3941], ["Si", 0.5, 0.5, 0.3941], ["Si", 0.6667, 0.8333, 0.3941], ["Si", 0.5, 1.0, 0.3941], ["Si", 0.6667, 0.3333, 0.3941], ["Si", 0.8333, 0.6667, 0.3941], ["Si", 0.8333, 0.1667, 0.3941], ["C", 0.1667, 0.6667, 0.3797], ["C", 0.3333, 0.0, 0.3797], ["C", 0.1667, 0.1667, 0.3797], ["C", 0.3333, 0.5, 0.3797], ["C", 0.5, 0.8333, 0.3797], ["C", 0.5, 0.3333, 0.3797], ["C", 0.6667, 0.6667, 0.3797], ["C", 0.8333, 0.0, 0.3797], ["C", 0.6667, 0.1667, 0.3797], ["C", 0.8333, 0.5, 0.3797], ["C", 0.0, 0.8333, 0.3797], ["C", 0.0, 0.3333, 0.3797], ["H", 0.1667, 0.6667, 0.3554], ["H", 0.3333, 0.0, 0.3554], ["H", 0.1667, 0.1667, 0.3554], ["H", 0.3333, 0.5, 0.3554], ["H", 0.5, 0.8333, 0.3554], ["H", 0.5, 0.3333, 0.3554], ["H", 0.6667, 0.6667, 0.3554], ["H", 0.8333, 0.0, 0.3554], ["H", 0.6667, 0.1667, 0.3554], ["H", 0.8333, 0.5, 0.3554], ["H", 0.0, 0.8333, 0.3554], ["H", 0.0, 0.3333, 0.3554], ["Si", 0.0015, 0.4971, 0.0005], ["Si", 0.1699, 0.8325, 0.9996], ["Si", 0.0004, 0.9962, 0.9979], ["Si", 0.166, 0.3302, 0.9983], ["Si", 0.3351, 0.6662, 0.0001], ["Si", 0.3398, 0.1673, 0.9985], ["Si", 0.4987, 0.4982, 0.9998], ["Si", 0.6669, 0.8268, 0.0003], ["Si", 0.503, 0.0, 0.0006], ["Si", 0.6734, 0.3326, 0.0017], ["Si", 0.8372, 0.6641, 0.9999], ["Si", 0.8335, 0.161, 0.9997], ["C", 0.1685, 0.6662, 0.0139], ["C", 0.3348, 0.9988, 0.0139], ["C", 0.1686, 0.1636, 0.0121], ["C", 0.3329, 0.4983, 0.0138], ["C", 0.5026, 0.8322, 0.014], ["C", 0.5036, 0.3337, 0.0138], ["C", 0.6684, 0.6624, 0.0141], ["C", 0.8348, 0.9952, 0.0138], ["C", 0.6689, 0.164, 0.0149], ["C", 0.8369, 0.5002, 0.015], ["C", 0.003, 0.8323, 0.0132], ["C", 0.9999, 0.3293, 0.0138], ["Si", 0.1669, 0.6667, 0.057], ["Si", 0.3332, 0.9998, 0.057], ["Si", 0.1668, 0.1658, 0.0561], ["Si", 0.3329, 0.4995, 0.0569], ["Si", 0.5006, 0.8332, 0.0571], ["Si", 0.5003, 0.3335, 0.057], ["Si", 0.6669, 0.6656, 0.0571], ["Si", 0.8338, 0.9991, 0.0569], ["Si", 0.6671, 0.1659, 0.0575], ["Si", 0.8338, 0.5003, 0.0575], ["Si", 0.0007, 0.8334, 0.0568], ["Si", 0.9998, 0.3323, 0.0568], ["C", 0.1667, 0.5, 0.0714], ["C", 0.3333, 0.8333, 0.0714], ["C", 0.1667, 1.0, 0.0714], ["C", 0.3333, 0.3333, 0.0714], ["C", 0.5, 0.6667, 0.0714], ["C", 0.5, 0.1667, 0.0714], ["C", 0.6667, 0.5, 0.0714], ["C", 0.8333, 0.8333, 0.0714], ["C", 0.6667, 1.0, 0.0714], ["C", 0.8333, 0.3333, 0.0714], ["C", 0.0, 0.6667, 0.0714], ["C", 0.0, 0.1667, 0.0714], ["Si", 0.1667, 0.5, 0.1145], ["Si", 0.3333, 0.8333, 0.1145], ["Si", 0.1667, 1.0, 0.1145], ["Si", 0.3333, 0.3333, 0.1145], ["Si", 0.5, 0.6667, 0.1145], ["Si", 0.5, 0.1667, 0.1145], ["Si", 0.6667, 0.5, 0.1145], ["Si", 0.8333, 0.8333, 0.1145], ["Si", 0.6667, 1.0, 0.1145], ["Si", 0.8333, 0.3333, 0.1145], ["Si", 0.0, 0.6667, 0.1145], ["Si", 0.0, 0.1667, 0.1145], ["C", 0.1667, 0.6667, 0.1288], ["C", 0.3333, 0.0, 0.1288], ["C", 0.1667, 0.1667, 0.1288], ["C", 0.3333, 0.5, 0.1288], ["C", 0.5, 0.8333, 0.1288], ["C", 0.5, 0.3333, 0.1288], ["C", 0.6667, 0.6667, 0.1288], ["C", 0.8333, 0.0, 0.1288], ["C", 0.6667, 0.1667, 0.1288], ["C", 0.8333, 0.5, 0.1288], ["C", 0.0, 0.8333, 0.1288], ["C", 0.0, 0.3333, 0.1288], ["Si", 0.1667, 0.6667, 0.1717], ["Si", 0.3333, 0.0, 0.1717], ["Si", 0.1667, 0.1667, 0.1717], ["Si", 0.3333, 0.5, 0.1717], ["Si", 0.5, 0.8333, 0.1717], ["Si", 0.5, 0.3333, 0.1717], ["Si", 0.6667, 0.6667, 0.1717], ["Si", 0.8333, 0.0, 0.1717], ["Si", 0.6667, 0.1667, 0.1717], ["Si", 0.8333, 0.5, 0.1717], ["Si", 0.0, 0.8333, 0.1717], ["Si", 0.0, 0.3333, 0.1717], ["C", 1.0, 0.5, 0.1859], ["C", 0.1667, 0.8333, 0.1859], ["C", 0.0, 0.0, 0.1859], ["C", 0.1667, 0.3333, 0.1859], ["C", 0.3333, 0.6667, 0.1859], ["C", 0.3333, 0.1667, 0.1859], ["C", 0.5, 0.5, 0.1859], ["C", 0.6667, 0.8333, 0.1859], ["C", 0.5, 1.0, 0.1859], ["C", 0.6667, 0.3333, 0.1859], ["C", 0.8333, 0.6667, 0.1859], ["C", 0.8333, 0.1667, 0.1859], ["Si", 1.0, 0.5, 0.229], ["Si", 0.1667, 0.8333, 0.229], ["Si", 0.0, 0.0, 0.229], ["Si", 0.1667, 0.3333, 0.229], ["Si", 0.3333, 0.6667, 0.229], ["Si", 0.3333, 0.1667, 0.229], ["Si", 0.5, 0.5, 0.229], ["Si", 0.6667, 0.8333, 0.229], ["Si", 0.5, 1.0, 0.229], ["Si", 0.6667, 0.3333, 0.229], ["Si", 0.8333, 0.6667, 0.229], ["Si", 0.8333, 0.1667, 0.229], ["C", 0.1667, 0.6667, 0.2433], ["C", 0.3333, 0.0, 0.2433], ["C", 0.1667, 0.1667, 0.2433], ["C", 0.3333, 0.5, 0.2433], ["C", 0.5, 0.8333, 0.2433], ["C", 0.5, 0.3333, 0.2433], ["C", 0.6667, 0.6667, 0.2433], ["C", 0.8333, 0.0, 0.2433], ["C", 0.6667, 0.1667, 0.2433], ["C", 0.8333, 0.5, 0.2433], ["C", 0.0, 0.8333, 0.2433], ["C", 0.0, 0.3333, 0.2433], ["H", 0.1667, 0.6667, 0.2676], ["H", 0.3333, 0.0, 0.2676], ["H", 0.1667, 0.1667, 0.2676], ["H", 0.3333, 0.5, 0.2676], ["H", 0.5, 0.8333, 0.2676], ["H", 0.5, 0.3333, 0.2676], ["H", 0.6667, 0.6667, 0.2676], ["H", 0.8333, 0.0, 0.2676], ["H", 0.6667, 0.1667, 0.2676], ["H", 0.8333, 0.5, 0.2676], ["H", 0.0, 0.8333, 0.2676], ["H", 0.0, 0.3333, 0.2676], ["O", 0.9847, 0.9769, 0.9598], ["O", 0.4895, 0.5148, 0.7686], ["Hf", 0.1157, 0.6261, 0.8809], ["O", 0.0817, 0.7051, 0.7241], ["O", 0.3771, 0.8943, 0.7853], ["O", 0.1971, 0.8381, 0.9002], ["Hf", 0.7964, 0.4027, 0.8216], ["O", 0.826, 0.8142, 0.9141], ["Hf", 0.6623, 0.6203, 0.9326], ["O", 0.8229, 0.6903, 0.7264], ["O", 0.3613, 0.697, 0.6608], ["O", 0.3085, 0.0958, 0.774], ["O", 0.908, 0.4125, 0.7752], ["Hf", 0.5456, 0.8637, 0.6891], ["O", 0.0382, 0.4452, 0.9037], ["O", 0.08, 0.7959, 0.7759], ["O", 0.0145, 0.0664, 0.8413], ["O", 0.1759, 0.8369, 0.9605], ["O", 0.9295, 0.2956, 0.7206], ["O", 0.1671, 0.3325, 0.9617], ["O", 0.3378, 0.6777, 0.9626], ["O", 0.9897, 0.5614, 0.8399], ["O", 0.6922, 0.3306, 0.9648], ["Hf", 0.4119, 0.6555, 0.7507], ["Dy", 0.8358, 0.0701, 0.8159], ["O", 0.801, 0.2321, 0.8412], ["O", 0.3736, 0.8037, 0.7233], ["O", 0.6685, 0.4483, 0.9192], ["O", 0.4497, 0.0306, 0.9079], ["O", 0.7613, 0.0808, 0.7698], ["Hf", 0.0211, 0.8377, 0.9278], ["O", 0.4217, 0.2418, 0.896], ["O", 0.5754, 0.7835, 0.7788], ["Dy", 0.4927, 0.7343, 0.8692], ["O", 0.5301, 0.5878, 0.8367], ["O", 0.4989, 0.0026, 0.9631], ["O", 0.7274, 0.4141, 0.7337], ["O", 0.9971, 0.0123, 0.6611], ["O", 0.2531, 0.0019, 0.7102], ["Dy", 0.499, 0.3141, 0.7588], ["O", 0.9953, 0.4938, 0.6602], ["O", 0.6074, 0.9116, 0.9088], ["O", 0.7675, 0.5625, 0.7917], ["O", 0.9978, 0.4978, 0.9638], ["Hf", 0.7542, 0.908, 0.7476], ["Hf", 0.6433, 0.6561, 0.799], ["Hf", 0.3115, 0.0373, 0.8756], ["Hf", 0.8654, 0.4394, 0.9289], ["O", 0.456, 0.3291, 0.7104], ["Hf", 0.0726, 0.1618, 0.8799], ["O", 0.1245, 0.0264, 0.8991], ["O", 0.6531, 0.4115, 0.8476], ["O", 0.4907, 0.5, 0.6616], ["Dy", 0.0076, 0.8506, 0.6933], ["O", 0.9211, 0.9734, 0.72], ["O", 0.2846, 0.6894, 0.8493], ["O", 0.8438, 0.6659, 0.9618], ["O", 0.1488, 0.33, 0.6594], ["Dy", 0.1834, 0.702, 0.8096], ["O", 0.8248, 0.1382, 0.9628], ["O", 0.7212, 0.242, 0.91], ["O", 0.6681, 0.8434, 0.6592], ["O", 0.2501, 0.3551, 0.8806], ["O", 0.6668, 0.8101, 0.9627], ["Hf", 0.3531, 0.8441, 0.9345], ["O", 0.2211, 0.9289, 0.8328], ["Hf", 0.6726, 0.0879, 0.8782], ["O", 0.8367, 0.8652, 0.7889], ["O", 0.051, 0.1777, 0.7857], ["Hf", 0.4263, 0.0708, 0.8107], ["Dy", 0.0942, 0.3491, 0.7564], ["O", 0.6332, 0.3202, 0.663], ["Hf", 0.7428, 0.2262, 0.744], ["O", 0.4953, 0.5072, 0.962], ["Dy", 0.0911, 0.0039, 0.8], ["Hf", 0.4449, 0.1421, 0.6892], ["Hf", 0.9015, 0.6015, 0.7543], ["Dy", 0.6753, 0.5186, 0.6926], ["O", 0.6699, 0.9313, 0.8485], ["O", 0.8343, 0.1634, 0.6587], ["O", 0.9523, 0.6368, 0.9079], ["Hf", 0.4682, 0.3936, 0.8638], ["O", 0.7124, 0.0329, 0.7127], ["O", 0.1552, 0.8112, 0.6616], ["O", 0.3209, 0.1863, 0.6602], ["O", 0.4941, 0.0064, 0.6626], ["O", 0.2881, 0.5118, 0.7164], ["Dy", 0.2872, 0.4808, 0.9274], ["Hf", 0.2653, 0.896, 0.7466], ["O", 0.5911, 0.7486, 0.7198], ["O", 0.8826, 0.1125, 0.8967], ["Hf", 0.7947, 0.9802, 0.9344], ["O", 0.1398, 0.2314, 0.716], ["O", 0.8362, 0.6751, 0.6614], ["Hf", 0.9424, 0.1406, 0.6927], ["O", 0.3581, 0.2066, 0.838], ["O", 0.3684, 0.1768, 0.9617], ["O", 0.5107, 0.5702, 0.8992], ["O", 0.3134, 0.6802, 0.9053], ["Dy", 0.167, 0.6236, 0.689], ["O", 0.613, 0.2389, 0.7908], ["Hf", 0.3014, 0.3621, 0.6898], ["O", 0.4959, 0.0546, 0.8522], ["O", 0.2323, 0.5756, 0.7755], ["O", 0.5298, 0.1336, 0.7298], ["Hf", 0.5313, 0.2222, 0.9325]]}, "definitions": "The barrier for holes is the channel's valence edge less the insulator's, and that for electrons is the insulator's conduction edge less the channel's. By our own rule, the glass's valence edge passes over one filled level for every 20 anions, which in oxides usually puts it 0.2 to 0.7 eV under the highest, and with nitrogen can put it further. Its conduction edge passes over up to as many empty levels that are spread over fewer than ten atoms.", "run_times": ["r²SCAN and HSE06 on the channel's crystal in our DFT code (8 atoms): 8 s on 16 vCPUs (Intel Xeon).", "melt, quench and vibrations of the glass with PET-MAD, 6 runs (97 atoms): 1,526 to 1,654 s each on 4 vCPUs (AMD EPYC).", "r²SCAN relaxation of the glass in our DFT code, 6 runs (97 atoms): 229 to 455 s each on 16 vCPUs (Intel Xeon).", "levels of the glass in our DFT code, once with HSE06 and twice with dielectric-dependent PBE0, 6 runs (97 atoms): 571 to 974 s each on 16 vCPUs (Intel Xeon).", "melt and quench of the insulator on the channel with PET-MAD, 10 runs (274 atoms): 1,124 to 3,062 s each on 16 vCPUs (AMD EPYC).", "r²SCAN relaxation of the stack in our DFT code, 10 runs (370 atoms): 253 to 727 s each on 16 vCPUs (Intel Xeon)."]}